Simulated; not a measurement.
{"formula": "La3RuBi", "space_group": "P6_3/mmc", "property": "orbital make-up of the electronic states", "method": {"name": "r²SCAN+rVV10, with Löwdin's projections of the states", "program": "our DFT code", "known_error": "In our tests on 61 crystals, our DFT code and VASP agreed within 0.05 eV on a centre and 1 point on a share nine times in ten, but another choice of orbitals often changes a share by 10 to 60% of itself, and typically moves a centre by 0.1 eV, or by 0.3 for an early metal's d and 0.7 for a metal's p."}, "notes": ["Our DFT code projects the states on free atoms' orbitals, made orthogonal by Löwdin's method, and our own script averages over energy, so counts and shares are approximate.", "A shell's centre is the mean energy of the middle 80% of its filled states, over all its element's atoms, and its marks are the means around their 10% and 90% points. Its count includes its share of the bonds, so a formally empty shell has one too.", "Energies are from the Fermi level, and states are counted down to −12 eV, or −17 for La 5d, Bi 6s and Bi 6p. A shell may have gaps between its marks, so its centre is a mean and needn't be a level. Weight in a distant band can pull a mark far out, and the centre too.", "Densities of states are of both spins, and are converged to about 5%, except beside narrow peaks and in dips. Those at the Fermi level are averaged over about 0.1 eV, so beside a steep edge they take in its tail.", "The rest of the states lies in shells that aren't named, such as most elements' outer s, or in no orbital, as between the atoms. Most metals' empty p shells aren't projected on, so their neighbours' counts and shares take in part of that weight.", "The d shell of La is wide enough to take in part of the neighbours' states, so its weight in the filled states and at the Fermi level can be too high.", "The f shell of La is empty in the free atom, so its count is mixed in from other states, and its weight in the filled states and at the Fermi level depends much on the projection.", "These states are calculated without spin–orbit coupling, which would split Bi 6p."], "caution": "The crystal's structure or ground state is in some doubt; see the notes after the results.", "structure": {"cell": {"a": 7.548, "c": 6.044}, "sites": [["La", "6h", 0.8221, 0.6442, 0.25], ["Ru", "2a", 0, 0, 0], ["Bi", "2c", "1/3", "2/3", 0.25]], "relaxed_in": "r²SCAN+rVV10", "starting_structure": "a calculated one from the Open Quantum Materials Database"}, "values": {"filled_shells": {"La 5d": {"electrons_per_atom": 2.2, "centre_eV": -2.12, "lower_mark_eV": -3.9, "upper_mark_eV": -0.3}, "La 4f": {"electrons_per_atom": 0.2, "centre_eV": -1.84, "lower_mark_eV": -3.3, "upper_mark_eV": -0.3}, "Ru 4d": {"electrons_per_atom": 7.2, "centre_eV": -2.56, "lower_mark_eV": -3.6, "upper_mark_eV": -1.6}, "Bi 6s": {"electrons_per_atom": 1.7, "centre_eV": -10.95, "lower_mark_eV": -11.0, "upper_mark_eV": -10.6}, "Bi 6p": {"electrons_per_atom": 3.6, "centre_eV": -2.58, "lower_mark_eV": -3.5, "upper_mark_eV": -1.4}}, "states_at_the_fermi_level_per_eV_per_atom": 0.85, "mean_states_per_eV_per_atom_in_ranges_from_the_fermi_level": {"−1.5 to 0 eV": 0.47, "−0.3 to 0 eV": 0.64, "0 to 0.3 eV": 0.82, "0 to 1.5 eV": 1.18}, "shares_at_the_fermi_level_percent": {"La 5d": 71, "La 4f": 8, "Bi 6p": 5, "Ru 4d": 4, "Bi 6s": 1, "the rest": 11}, "states_at_the_fermi_level_per_eV_per_atom_of_its_element": {"La 5d": 1.0, "La 4f": 0.11, "Ru 4d": 0.15, "Bi 6s": 0.042, "Bi 6p": 0.23}}, "ground_state": {"method": "r²SCAN+rVV10", "program": "our DFT code", "energy_above_hull_meV_per_atom": 59, "magnetic_order": "none"}, "notes_on_the_results": {"notes": ["Within 1.5 eV of the Fermi level the density of states, per eV and atom and averaged over about 0.1 eV, is highest (1.77) at the upper end of that range. Within 1.5 eV of the Fermi level it is lowest (0.19) at −1.00 eV.", "The remaining notes are on the crystal's structure and ground state.", "The crystal lies 59 meV per atom above another structure of this formula, one built by analogy with a form of La₃RuSb, in space group Pnma."]}, "run_times": {"this_property": ["Our DFT code, r²SCAN+rVV10 single point with density of states (10 atoms, 6×6×6 k-mesh, 1,100-point k-mesh for the density of states): 21 s on 16 vCPUs (AMD EPYC)."]}}